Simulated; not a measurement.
{"formula": "FeAsO4", "space_group": "P-1", "property": "vacancy", "of": {"defect": "O vacancy", "site": ["O", "2i", 0.2594, 0.2873, 0.4846], "charge": 0}, "method": {"name": "r²SCAN+U (U = 2.5 eV on Fe) supercell, relaxed in a fixed cell", "program": "dft", "known_error": ""}, "notes": ["It is in an antiferromagnetic supercell of 96 atoms that repeats every 10.6 Å.", "With a U, the energy of elemental O has a shift that is fitted to measured formation enthalpies.", "In the compound the chemical potential of O is at most its element's, and wherever it is lower, the vacancy costs less by as much.", "Only the neutral defect was calculated, though in a crystal with a gap a charged one may cost less.", "An element's sites are numbered in the order in which the structure lists them.", "The remaining notes are on the crystal's structure and ground state.", "In our tests on oxides, the gap in r²SCAN with a U missed measured ones by 0.5 eV on average, and was about as often too wide as too narrow.", "r²SCAN+U can choose the wrong magnetic order, or give one to a crystal that really has none."], "caution": "Some of these results are doubtful; see the notes after them.", "values": {"formation_energy_with_its_atom_put_in_its_element_eV": 2.53, "element_as": "O₂'s fitted energy", "change_of_net_moment_muB": 0.0}, "structure": {"cell": {"a": 5.308, "b": 5.394, "c": 6.503, "alpha": 72.18, "beta": 86.59, "gamma": 68.7}, "sites": [["Fe", "2i", 0.2066, 0.2616, 0.2009], ["As", "2i", 0.167, 0.1323, 0.725], ["O", "2i", 0.0834, 0.3593, 0.8774], ["O", "2i", 0.1087, 0.9446, 0.293], ["O", "2i", 0.2594, 0.2873, 0.4846], ["O", "2i", 0.4223, 0.844, 0.865]], "relaxed_in": "r²SCAN+U (U = 2.5 eV on Fe)", "starting_structure": "a guess, made by putting other elements into another crystal's structure, and relaxing or resizing it with learned potentials"}, "ground_state": {"method": "r²SCAN+U", "program": "dft", "energy_above_hull_meV_per_atom": 0, "magnetic_order": "antiferromagnetic"}, "notes_on_the_results": {"notes": ["Of the sites that DFT relaxed, the cheapest is O3.", "Relaxing moves the nearest atoms: 1 As by 0.24 Å inwards; 1 Fe by 0.22 Å outwards.", "The crystal's gap in r²SCAN+U is 3.07 eV, and the vacancy leaves 2.0 electrons in it, about 0.7 eV above the valence band, and 2.0 empty states in it, about 2.7 eV above the valence band. Further filled levels lie up to about 0.2 eV above the valence band.", "Taken as a simple anion's, the vacancy frees two electrons. A U can hold them on single atoms, so relaxations were started with them on chosen atoms, and with none chosen. In the lowest, no single atom with a U takes up much of them. Every start ended in that state. Other placements may be lower.", "A learned potential (PET-OMat) gave DFT its first guesses, and found no other low minimum by pushing the atoms around this vacancy. Also relaxed: O4, 0.26 eV higher (its largest move is O's 0.45 Å and its highest filled level lies about 0.5 eV above the valence band); O2, 0.27 eV higher (its largest move is As's 0.36 Å, its shortest new contact is As–Fe at 2.90 Å and its highest filled level lies about 0.5 eV above the valence band); O1, 0.97 eV higher (its largest move is As's 0.33 Å and its highest filled level lies about 1.0 eV above the valence band)."]}, "run_times": {"this_property": ["The learned potential PET-OMat, relaxations of a supercell with a vacancy (95 atoms, 4 defect positions): 2.9 min on 16 vCPUs (AMD EPYC).", "r²SCAN+U relaxation in a fixed cell, 13 runs (6 k-points, spin-polarised): from 55 s (95 atoms, 6 steps) to 4.8 min (95 atoms, 7 steps) on 16 vCPUs, summing to 27 min.", "r²SCAN+U single point, 3 runs (spin-polarised): from 6 s (24 atoms, 24 k-points) to 1.9 min (95 atoms, 18 k-points) on 16 vCPUs, summing to 2.5 min.", "Together these used 8.7 vCPU-hours.", "Its runs, timed or not, include those on the perfect crystal, but not any shared ones behind its element's energy."]}}